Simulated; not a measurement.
{"formula": "Y2AgAu3Al4", "space_group": "P-4m2", "property": "electron–phonon coupling and superconductivity", "method": {"name": "Harmonic phonons and their coupling to the electrons by linear response in r²SCAN, without spin–orbit coupling, and then the isotropic Eliashberg equations, with an assumed μ* of 0.13, the conventional value (arXiv:cond-mat/9604124), which we take at the phonons' root mean square energy", "program": "dft", "known_error": "In our tests on 39 superconductors it gave 0.3 to 5.5 times the measured transition temperature, and typically 1.3 times, on 20 its λ was typically 1.5 times the value inferred from experiment, and a few metals that hardly superconduct, or don't, got transitions of up to 12 K."}, "notes": ["The mesh of phonons stands for a supercell 12 Å wide. The electrons' smearing of 0.4 eV, with which the phonons were calculated, can hide a weak charge-density wave. For the sums over the Fermi surface, the phonons and their coupling were interpolated onto a much denser mesh.", "Spin–orbit coupling is left out, which may matter with Au.", "A transition temperature of zero means that none was found down to 0.1 K.", "Our own script gets the gap at 0 K, which is Δ and not 2Δ, from the isotropic transition by Mitrović's fit, the coherence length from that gap, and the penetration depth from λ and the plasma energy, as means over directions for a crystal without defects."], "caution": "Some of these results are doubtful; see the notes after them.", "structure": {"cell": {"a": 4.289, "c": 10.596}, "sites": [["Y", "2g", 0, 0.5, 0.2508], ["Ag", "1a", 0, 0, 0], ["Au", "1b", 0.5, 0.5, 0], ["Au", "2g", 0, 0.5, 0.6336], ["Al", "1c", 0.5, 0.5, 0.5], ["Al", "1d", 0, 0, 0.5], ["Al", "2g", 0, 0.5, 0.8659]], "relaxed_in": "r²SCAN", "starting_structure": "a calculated one from the Alexandria database"}, "values": {"electron_phonon_coupling_lambda": 0.4, "lambda_by_the_element_that_moves": {"Y": 0.09, "Ag": 0.04, "Au": 0.17, "Al": 0.1}, "three_lowest_branches_share_of_lambda_percent": 20, "most_strongly_coupled_share_of_the_zone_that_gives_half_of_lambda_percent": 46, "superconducting_temperature_K": 0.23, "superconducting_temperature_at_other_mu_star_K": {"0.10": 0.54, "0.16": 0}, "superconducting_temperature_anisotropic_K": 0.26, "superconducting_temperature_by_mcmillans_formula_K": 0.28, "superconducting_temperature_by_allen_and_dynes_formula_K": 0.29, "superconducting_gap_meV": 0.035, "london_penetration_depth_nm": 43, "coherence_length_nm": 3000, "sommerfeld_coefficient_with_phonon_enhancement_mJ_per_K2_per_mol_of_formula_units": 14, "states_of_both_spins_at_fermi_level_per_eV_per_atom": 0.42, "plasma_energy_eV": 5.4, "root_mean_square_fermi_speed_1e6_m_per_s": 0.72, "coupling_weighted_logarithmic_mean_phonon_energy_meV": 13, "coupling_weighted_root_mean_square_phonon_energy_meV": 19, "lambda_times_mean_square_phonon_energy_meV2": 140, "phonon_energy_below_which_half_of_lambda_lies_meV": 12, "highest_phonon_energy_meV": 43}, "ground_state": {"method": "r²SCAN", "program": "dft", "energy_above_hull_meV_per_atom": 0, "magnetic_order": "none"}, "notes_on_the_results": {"notes": ["The anisotropic transition temperature is from equations that let the gap vary over the Fermi surface, and follow the density of states away from the Fermi level. At a quarter of that temperature, the middle 90% of the states at the Fermi level have gaps of 0.031 to 0.047 meV, a spread of 40% of their mean. With a transition under 1 K, that spread is unsure, and isn't among the values.", "With an eighth of the points on the mesh for the Fermi surface, λ comes out within 1%, and the transition within 0.1 K. The full mesh's density of states is within 3% of the converged one. The phonons' own mesh wasn't refined. At q = (0, 0, 0.5), q = (0.5, 0, 0.5) and q = (0.5, 0.5, 0.5) in the reciprocal axes of the cell that is given, where a distortion would double the primitive cell, the phonons are merely interpolated, so an instability there could be missed."]}, "run_times": {"this_property": ["r²SCAN single point, 2 runs (10 atoms): 14 s (64 k-points) and 39 s (432 k-points) on 4 vCPUs (Intel Xeon).", "r²SCAN relaxation (10 atoms, 196 k-points, 4 steps): 25 s on 4 vCPUs (Intel Xeon).", "r²SCAN relaxation (10 atoms, 432 k-points, 4 steps): 32 s on 16 vCPUs (Intel Xeon).", "r²SCAN DFPT electron–phonon coupling with its ground state, Boltzmann resistivity and Eliashberg equations (10 atoms, 216 k-points, 8-point q-mesh, 4,096-point fine k- and q-mesh): 45 min on 60 vCPUs (Intel Xeon).", "Together these used 45 vCPU-hours."]}}